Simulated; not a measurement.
{"material": "amorphous SiO₂/largely crystalline HfO₂ with an oxide layer of 75% Nb and 25% Th", "family": "dipole layers between amorphous silica and largely crystalline hafnia", "design": {"dopant": "Nb", "codopant": "Th", "share": 25}, "added_cations_1e14_per_cm2": {"Nb": 5.44, "Th": 1.81}, "method": "Learned potentials made this structure. NEP89 quenched the two films, and PET-MAD relaxed them, and then, with every mass set to 25 u, melted the middle of the stack at 5000 K, held it at 3200 K for 4.5 ps, cooled it to 1400 K in 9 ps and then to 100 K, and relaxed it. r²SCAN at 500 eV (PAW, Γ point, dipole correction) then relaxed it for up to 12 steps, towards 0.12 eV/Å. Atoms tagged 0 stayed where the potentials put them, and those tagged 2 moved as one body. The undoped stacks' and crystalline oxides' values were calculated beforehand in the DFT code, with the same PAW files. A threshold shift is the vacuum step of a blank, which is the same stack with a layer of HfO₂, less this stack's.", "check_against_measurements": "This method missed its check: for six elements, differences between mean shifts were 0.32 V off, where 0.25 was allowed and predicting no change gives 0.44. That supports a large change's direction, and not its size. The other quantities are unchecked. No measured shift was compared for Nb. No measured shift was compared for Th.", "limits": "There is no silicon channel, gate metal or fixed charge, and the layer was put at the interface by hand. The potentials have no explicit long-range electrostatics. PET-MAD's energies favour large dipoles more than r²SCAN's do, so it probably exaggerates differences between layers. The slab's free faces can set its gap. The melt's height is fixed by an assumed volume for each oxide, which the added thickness mostly repeats.", "note": "This is one small glass. Its step scatters from glass to glass by 0.6 to 1.2 V, depending on the layer, so only the mean of many is a prediction. A state's shares are as the DFT code divides it among the atoms, and another division would give other shares.", "zero_of_the_shifts": "The blank only adds HfO₂ to HfO₂, which should shift nothing, yet its vacuum step lies 0.26 ± 0.05 V from that of the stack with no layer, for an unknown cause. So the zero of these shifts is unsure by about that much, and those from the blank were mostly more negative than the measured ones. This layer's mean shift is negative from the blank and positive from the stack with no layer, so the calculation doesn't show which way it moves a threshold.", "threshold_shift_of_all_cells_V": {"mean": -0.131, "standard_error": 0.058, "cells": 126, "mean_from_the_stack_with_no_layer": 0.15}, "r2SCAN": {"vacuum_step_hafnia_less_silica_eV": -0.852, "slab_gap_eV": 3.661, "highest_filled_state_shares": {"O": 0.95, "Si": 0.0, "Hf": 0.04, "Nb": 0.0, "Th": 0.0}, "lowest_empty_state_shares": {"O": 0.33, "Si": 0.0, "Hf": 0.07, "Nb": 0.59, "Th": 0.0}, "threshold_shift_V": -0.788, "largest_force_left_eV_per_angstrom": 1.517, "dopants": {"Nb": {"effective_coordination_number": 4.44, "oxygen_bond_angstrom": 1.905, "share_of_its_oxygens_on_Si": 0.28, "share_of_its_oxygens_on_Hf": 0.52}, "Th": {"effective_coordination_number": 5.07, "oxygen_bond_angstrom": 2.306, "share_of_its_oxygens_on_Si": 0.33, "share_of_its_oxygens_on_Hf": 0.25}}, "Si_O_Si_bridges": 43, "oxygens_on_one_Si": 10, "O_O_bonds": 0}, "HSE06_on_that_structure": {"vacuum_step_hafnia_less_silica_eV": -0.912, "slab_gap_eV": 4.792}, "structure_from_the_learned_potentials": {"cell_angstrom": [10.5, 10.5, 30.0], "elements": "O O Si O Si O Si O O O O Si O Si O O Si O O O O O O Si O O O O Si O O O Si Si Si O O Si O O Si O Si O O Si Si O O Si O Si Si O Si Si O O O O O O O O O O O Si O O Si Si O O Hf Hf O O O Hf Hf O O O O Hf Hf O Hf O Hf Hf O O O O O O O Hf Hf O O O O O O O O O Hf Hf O O O Hf Hf O O Hf O Hf O O O O Hf O Hf Hf O Hf Hf O O O O O Hf O Hf O O O Nb Nb O O O Th O O Nb O O Nb Nb O Nb O O O O O O O Th O O O O", "tags": "000011001110110101010000001100001000010110110011101011110100011001001010111221221112122122212111212211112111122112121222212221112221122212121221111111111111111111111111111", "positions_angstrom": [[2.664, 7.051, 7.611], [5.564, 3.476, 8.082], [6.219, 0.589, 7.112], [2.446, 10.055, 9.022], [3.307, 7.225, 13.85], [7.617, 10.034, 10.422], [6.163, 3.412, 6.582], [1.375, 8.033, 5.578], [6.768, 10.399, 12.903], [6.524, 6.435, 10.136], [0.088, 10.144, 10.195], [8.824, 4.387, 7.4], [4.734, 0.146, 15.136], [5.118, 2.373, 11.544], [7.292, 1.156, 8.224], [1.557, 10.128, 12.472], [5.41, 6.345, 6.088], [3.765, 7.04, 10.004], [6.736, 7.254, 5.779], [0.043, 1.425, 12.199], [0.376, 8.959, 7.83], [8.032, 5.595, 8.08], [9.531, 3.603, 8.64], [0.558, 3.048, 8.662], [3.46, 4.846, 8.661], [6.916, 9.828, 6.378], [4.447, 3.482, 10.585], [5.927, 2.75, 12.905], [0.179, 8.973, 6.231], [4.008, 6.889, 5.394], [3.392, 2.081, 8.682], [5.607, 4.732, 5.764], [1.825, 5.016, 12.97], [7.649, 8.38, 6.57], [3.836, 6.4, 8.538], [9.908, 4.815, 6.259], [5.872, 1.86, 6.115], [0.108, 10.302, 11.801], [5.21, 6.528, 7.687], [1.368, 7.958, 10.202], [9.912, 2.621, 11.222], [7.77, 8.082, 8.18], [7.524, 6.634, 11.456], [8.815, 6.887, 10.404], [9.162, 8.438, 5.932], [3.307, 0.58, 8.06], [7.78, 6.776, 9.12], [9.299, 9.607, 12.434], [9.489, 3.743, 12.225], [0.934, 4.253, 6.154], [1.857, 5.709, 11.477], [4.21, 3.451, 8.946], [7.436, 1.053, 9.852], [4.026, 1.365, 12.323], [1.069, 9.242, 9.262], [7.745, 9.51, 11.952], [0.987, 2.714, 5.532], [6.043, 1.544, 10.512], [1.383, 4.032, 7.683], [1.86, 5.415, 5.52], [4.829, 0.07, 7.808], [0.738, 2.889, 10.254], [8.679, 1.906, 10.439], [2.594, 0.757, 6.605], [7.766, 3.491, 6.6], [6.591, 3.18, 17.207], [0.278, 0.039, 5.725], [2.464, 6.873, 5.991], [7.179, 8.044, 12.182], [0.528, 1.597, 7.914], [2.498, 7.134, 11.018], [1.073, 1.298, 6.384], [2.427, 6.9, 20.769], [10.149, 2.053, 19.016], [8.716, 5.297, 20.474], [2.505, 8.752, 24.185], [1.035, 8.755, 22.792], [9.152, 3.04, 16.07], [9.005, 8.763, 22.584], [2.507, 1.75, 24.184], [8.873, 8.737, 20.439], [7.631, 10.433, 20.606], [7.314, 5.318, 18.913], [1.359, 0.003, 24.606], [6.962, 0.048, 17.191], [2.506, 5.248, 24.182], [10.423, 3.501, 23.069], [2.427, 3.571, 20.898], [7.76, 5.253, 24.169], [3.804, 7.001, 24.555], [5.169, 7.002, 23.079], [3.516, 1.681, 20.441], [3.803, 0.001, 24.56], [7.638, 3.532, 20.691], [10.102, 8.576, 15.748], [2.333, 10.371, 20.235], [9.006, 1.752, 22.587], [7.54, 1.804, 18.94], [1.038, 5.251, 22.786], [5.167, 0.002, 23.082], [0.989, 6.902, 19.168], [7.55, 8.545, 18.73], [4.836, 10.475, 20.944], [1.927, 10.341, 17.217], [3.752, 8.756, 22.599], [7.641, 7.059, 20.71], [10.204, 7.087, 20.877], [4.882, 3.508, 20.925], [4.815, 5.211, 19.103], [6.281, 8.753, 22.786], [5.17, 3.501, 23.079], [0.945, 3.587, 19.475], [5.419, 7.084, 17.158], [6.283, 1.75, 22.792], [0.583, 5.574, 13.871], [10.424, 7.002, 23.068], [3.528, 8.745, 20.411], [9.056, 7.005, 24.537], [6.613, 0.0, 24.604], [7.758, 8.754, 24.171], [9.009, 5.254, 22.584], [6.16, 6.956, 19.2], [1.359, 3.502, 24.606], [9.054, 0.005, 24.547], [3.755, 1.749, 22.598], [2.547, 8.148, 18.613], [0.776, 0.325, 18.781], [3.166, 5.608, 13.732], [7.761, 1.751, 24.175], [10.421, 0.005, 23.072], [3.803, 3.498, 24.555], [6.229, 0.068, 19.162], [8.826, 1.756, 20.526], [6.283, 5.253, 22.785], [6.614, 3.506, 24.6], [1.362, 7.0, 24.6], [4.928, 7.037, 20.857], [9.054, 3.504, 24.54], [8.639, 9.202, 17.077], [3.755, 5.248, 22.599], [6.199, 3.538, 19.213], [1.037, 1.753, 22.79], [6.615, 7.004, 24.599], [10.156, 0.043, 20.793], [3.504, 5.219, 20.491], [0.292, 6.898, 15.49], [9.493, 0.456, 17.301], [0.958, 6.518, 17.112], [4.906, 8.998, 18.847], [3.463, 9.079, 16.731], [10.166, 5.217, 19.078], [4.972, 1.71, 19.033], [5.852, 1.046, 14.03], [2.216, 5.167, 19.023], [2.301, 7.798, 15.006], [7.941, 1.938, 16.908], [6.203, 6.956, 15.49], [1.906, 3.405, 12.853], [2.151, 1.477, 12.978], [2.223, 1.29, 14.656], [10.151, 3.511, 21.029], [7.238, 1.668, 15.031], [7.492, 8.243, 15.622], [4.77, 7.657, 14.418], [10.179, 8.733, 18.752], [2.109, 1.983, 18.943], [8.54, 4.323, 14.195], [3.053, 7.841, 12.372], [7.57, 5.565, 12.602], [6.61, 5.231, 15.139], [9.181, 6.002, 15.533]]}, "structure_after_r2SCAN": {"cell_angstrom": [10.5, 10.5, 30.0], "elements": "O O Si O Si O Si O O O O Si O Si O O Si O O O O O O Si O O O O Si O O O Si Si Si O O Si O O Si O Si O O Si Si O O Si O Si Si O Si Si O O O O O O O O O O O Si O O Si Si O O Hf Hf O O O Hf Hf O O O O Hf Hf O Hf O Hf Hf O O O O O O O Hf Hf O O O O O O O O O Hf Hf O O O Hf Hf O O Hf O Hf O O O O Hf O Hf Hf O Hf Hf O O O O O Hf O Hf O O O Nb Nb O O O Th O O Nb O O Nb Nb O Nb O O O O O O O Th O O O O", "tags": "000011001110110101010000001100001000010110110011101011110100011001001010111221221112122122212111212211112111122112121222212221112221122212121221111111111111111111111111111", "positions_angstrom": [[2.664, 7.051, 7.611], [5.564, 3.476, 8.082], [6.219, 0.589, 7.112], [2.446, 10.055, 9.022], [3.491, 7.413, 13.708], [7.701, 10.072, 10.446], [6.163, 3.412, 6.582], [1.375, 8.033, 5.578], [7.096, 10.592, 13.001], [6.532, 6.496, 10.139], [0.11, 10.19, 10.18], [8.824, 4.387, 7.4], [5.193, 0.458, 15.278], [4.987, 2.258, 11.452], [7.292, 1.156, 8.224], [1.559, 10.156, 12.489], [5.41, 6.345, 6.088], [3.8, 7.084, 9.967], [6.736, 7.254, 5.779], [-0.003, 1.438, 12.195], [0.376, 8.959, 7.83], [8.032, 5.595, 8.08], [9.531, 3.603, 8.64], [0.558, 3.048, 8.662], [3.46, 4.846, 8.661], [6.916, 9.828, 6.378], [4.52, 3.512, 10.556], [5.669, 2.556, 12.914], [0.179, 8.973, 6.231], [4.008, 6.889, 5.394], [3.392, 2.081, 8.682], [5.607, 4.732, 5.764], [1.971, 5.12, 12.995], [7.649, 8.38, 6.57], [3.836, 6.4, 8.538], [9.908, 4.815, 6.259], [5.872, 1.86, 6.115], [0.141, 10.325, 11.79], [5.21, 6.528, 7.687], [1.359, 7.952, 10.167], [9.911, 2.67, 11.233], [7.77, 8.082, 8.18], [7.54, 6.709, 11.444], [8.827, 6.95, 10.388], [9.162, 8.438, 5.932], [3.307, 0.58, 8.06], [7.79, 6.784, 9.117], [9.406, 9.506, 12.412], [9.61, 3.826, 12.244], [0.934, 4.253, 6.154], [1.952, 5.748, 11.475], [4.21, 3.451, 8.946], [7.448, 1.075, 9.861], [3.707, 1.347, 11.821], [1.066, 9.256, 9.257], [7.838, 9.562, 11.979], [0.987, 2.714, 5.532], [6.024, 1.476, 10.506], [1.383, 4.032, 7.683], [1.86, 5.415, 5.52], [4.829, 0.07, 7.808], [0.744, 2.888, 10.253], [8.634, 2.001, 10.465], [2.594, 0.757, 6.605], [7.766, 3.491, 6.6], [7.263, 3.832, 17.014], [0.278, 0.039, 5.725], [2.464, 6.873, 5.991], [7.193, 8.118, 12.209], [0.528, 1.597, 7.914], [2.531, 7.179, 10.968], [1.073, 1.298, 6.384], [2.729, 7.47, 20.584], [10.346, 2.722, 18.666], [9.006, 5.914, 20.238], [2.829, 9.35, 23.936], [1.359, 9.353, 22.542], [9.798, 3.437, 15.897], [9.33, 9.362, 22.335], [2.831, 2.348, 23.935], [9.146, 9.31, 20.205], [7.932, 10.989, 20.388], [7.61, 5.951, 18.682], [1.684, 0.602, 24.356], [7.452, 0.682, 16.888], [2.83, 5.846, 23.933], [10.747, 4.1, 22.82], [2.744, 4.166, 20.645], [8.084, 5.852, 23.92], [4.128, 7.599, 24.306], [5.493, 7.601, 22.83], [3.853, 2.295, 20.18], [4.127, 0.6, 24.311], [7.956, 4.134, 20.42], [10.416, 9.075, 15.507], [2.676, 10.991, 20.038], [9.33, 2.351, 22.338], [7.803, 2.316, 18.775], [1.362, 5.849, 22.537], [5.491, 0.601, 22.832], [1.272, 7.492, 18.99], [7.791, 9.171, 18.493], [5.19, 11.089, 20.676], [2.25, 10.902, 17.074], [4.076, 9.355, 22.35], [7.925, 7.667, 20.475], [10.492, 7.664, 20.676], [5.209, 4.09, 20.672], [5.118, 5.778, 18.849], [6.606, 9.352, 22.536], [5.494, 4.1, 22.83], [1.236, 4.199, 19.22], [5.652, 7.658, 16.926], [6.608, 2.349, 22.543], [0.74, 5.764, 13.864], [10.749, 7.601, 22.818], [3.833, 9.345, 20.172], [9.381, 7.604, 24.288], [6.938, 0.599, 24.354], [8.083, 9.352, 23.922], [9.334, 5.853, 22.335], [6.433, 7.553, 18.94], [1.683, 4.101, 24.356], [9.379, 0.604, 24.298], [4.08, 2.348, 22.349], [2.811, 8.724, 18.451], [1.097, 0.951, 18.566], [3.326, 5.788, 13.685], [8.085, 2.35, 23.926], [10.745, 0.604, 22.823], [4.128, 4.096, 24.306], [6.538, 0.632, 18.924], [9.135, 2.343, 20.287], [6.608, 5.852, 22.536], [6.938, 4.104, 24.351], [1.686, 7.598, 24.351], [5.228, 7.631, 20.596], [9.378, 4.102, 24.291], [8.985, 9.695, 16.855], [4.08, 5.847, 22.349], [6.55, 4.13, 18.939], [1.362, 2.352, 22.541], [6.94, 7.603, 24.349], [10.476, 0.665, 20.503], [3.814, 5.808, 20.247], [0.535, 7.351, 15.336], [9.94, 0.904, 17.138], [1.248, 7.082, 16.95], [5.172, 9.602, 18.578], [3.635, 9.514, 16.473], [10.444, 5.813, 18.862], [5.274, 2.318, 18.738], [6.343, 1.304, 14.191], [2.512, 5.763, 18.79], [2.499, 8.091, 14.797], [8.524, 2.469, 16.81], [6.472, 7.459, 15.272], [2.0, 3.5, 12.977], [2.16, 1.518, 12.919], [2.723, 1.129, 14.515], [10.479, 4.063, 20.78], [7.737, 2.336, 14.868], [7.76, 8.769, 15.449], [4.949, 7.938, 14.192], [10.422, 9.199, 18.53], [2.371, 2.579, 18.728], [8.851, 4.703, 14.205], [3.146, 7.969, 12.237], [7.636, 5.605, 12.538], [6.893, 5.74, 15.085], [9.412, 6.514, 15.475]]}, "run_times": ["melt and quench of 2 cells with the learned potential PET-MAD, 64 runs (171 atoms): 2,318 to 5,538 s each on 4 vCPUs (AMD EPYC, Intel Xeon).", "r²SCAN relaxation, 128 runs (171 atoms): 137 to 704 s each on 16 vCPUs (AMD EPYC, Intel Xeon).", "HSE06 single point, 4 runs (171 atoms): 494 to 1,164 s each on 16 vCPUs (AMD EPYC, Intel Xeon)."]}